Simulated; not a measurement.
{"property": "binding of a point defect to a dislocation", "host": "SiC", "host_structure": "zinc-blende", "dislocation": "30° Shockley partial", "burgers_vector": "1/6⟨112⟩, 1.78 Å long", "line": "⟨110⟩", "glide_plane": "{111}", "core": "Si core", "form": "glide set, with its core atoms paired along the line", "defect": "O in place of C", "series": ["Substitutes for C, and its vacancy, at the 30° Shockley partial (Si core) in 3C-SiC, by defect", "O in place of C at the dislocations of 3C-SiC, by dislocation"], "definition": "The defect's energy in the perfect crystal less that at its best place found at the core, each over the same cell without it, so that a positive value means attraction. The defect is defined by the atoms added and removed, and may take any shape. The main value has the Fermi level at the middle of each method's own gap, and on each side the charge that HSE06 makes stable there, among those found. The cores' own bands keep their filling.", "cell": "A periodic cell of 576 atoms, 12.3 Å long along the line, has two straight dislocations of opposite sign, joined by a ribbon of intrinsic stacking fault. Each lies 15 Å from the nearest other, and the cell was strained to cancel its mean stress, except along the line. The two cores are chemically unlike. One dislocation takes the defect.", "method": "Plane-wave PAW DFT in our DFT code, at 0 K, with no vibrations or spin–orbit coupling. Every run has a cutoff of 330 eV (the middle of its fade, and below the program's default for many elements) and Gaussian smearing of 0.01 eV. r²SCAN relaxed the structures, at its own lattice. The values in HSE06 and a dielectric-dependent r²SCAN hybrid (15.3% exact exchange, which is 1/ε∞ in r²SCAN) are single points on those. Each supercell's energy follows our DFT code's search for lower electronic states, magnetic ones included. The reference is a perfect supercell of 576 atoms with the same length along the line. Forces are under 0.02 eV/Å, at the k-point (¼, ¼, ¼). Charged cells have Kumagai and Oba's correction, with r²SCAN's static permittivity (a mean of 9.8), and the two cells are aligned by the potential at the atoms farthest from the cores. A charge counts only where our own test finds its carriers bound to the defect, and not spread through the cell or along a core. A carrier that only a hybrid's own relaxation would trap is missed.", "search": "At the core the learned potential PET-MAD made 66 relaxations, from unlike sites and from random leaps. At each charge of the main search another learned potential relaxed 46 starts. DFT relaxed 22 structures: the lowest of those and some sites picked for their strain or bonding, and at other charges its own lowest and some with a bond opened. The perfect crystal was searched likewise, with 9 in DFT.", "known_errors": "This kind of calculation missed its small check against measurements. In Si, r²SCAN binds neutral O 44% and neutral B 90% more strongly than measured, and neutral Au 53% more weakly, though measurements average over sites. A weaker check of sites, mostly against images of nitride alloys, passed with 9 of 10: in eight cases in GaN, AlN and diamond (four from one experiment) r²SCAN puts the solute on the observed side of the core, as its size alone would, and in GaN it picks the dislocation that gathers more Al, but not the one that gathers more Mg. Binding energies in other hosts, and the charge levels, are unchecked. In 15 repeats, a cell with 1.8 times the atoms changed r²SCAN's binding by 0.025 eV (3%) on average, and by up to 0.08 eV (20%) for a charged dopant in GaAs. In 5, a longer line changed it by 0.016 eV (1%) on average. In 29 random cases, two searches from different seeds, one twice as wide and neither with exchanges of atoms, gave main values within 0.05 eV in 25. For a vacancy and an interstitial in SiC they differed by 0.6 and 0.7 eV (19 and 66%). In 6 cases the energy at some charge differed by over 0.1 eV, so the other charges and the levels are less sure. On 67 bindings in 14 semiconductors, r²SCAN in VASP differed by 0.024 eV (2%) on average, and at most by 0.18 eV (43%), for Cu in InP. That leaves out five in which VASP ended in another spin state, and those in which it gave no value. In 58 tests of r²SCAN, PBEsol and RPBE on small cells, these settings gave forces within 0.5% of those at 600 eV with the default cores.", "charge": {"at_the_core": 2, "in_the_perfect_crystal": 2}, "binding_energy_eV": {"r²SCAN": 0.44, "HSE06": 0.42, "dielectric-dependent r²SCAN hybrid": 0.48}, "agreement": "All find attraction. They span 0.06 eV, or 13% of their mean size.", "by_charge": {"+2": {"r²SCAN at the core": "3 Si at 1.81–1.94 Å, 0.0 μB", "r²SCAN in the perfect crystal": "4 Si at 2.00–2.01 Å, 0.0 μB", "binding_eV": {"r²SCAN": 0.44, "HSE06": 0.42}}, "+1": {"r²SCAN at the core": "3 Si at 1.81–1.87 Å, 1.0 μB", "r²SCAN in the perfect crystal": "4 Si at 2.00–2.02 Å, 1.0 μB", "binding_eV": {"r²SCAN": 0.67, "HSE06": 0.69}}, "0": {"r²SCAN at the core": "2 Si at 1.65–1.67 Å, 0.0 μB", "r²SCAN in the perfect crystal": "4 Si at 2.01–2.03 Å, 0.0 μB", "binding_eV": {"r²SCAN": 1.11, "HSE06": 1.27}}, "−2": {"r²SCAN at the core": "leaves electrons in a band", "r²SCAN in the perfect crystal": "leaves electrons in a band"}}, "charge_levels": {"about": "Transitions between the charges that count, in eV above the perfect crystal's valence edge, so with no shallow, hydrogen-like ones. HSE06 has only the charges that r²SCAN makes stable in or near its gap, at the core or in the crystal. The core's are given only within the window in which the clean core stays neutral, as judged by the clean array's bands and by opening a bond to trap two carriers.", "r²SCAN": {"crystal's_gap": 1.72, "in_the_perfect_crystal": {"+2/+1": 1.43, "+1/0": 1.69}, "window": [0.49, 1.72], "at_the_core": {"+2/+1": 1.2, "+1/0": 1.24}, "binding_eV_with_the_Fermi_level_at_the_window's_ends": [0.44, 1.11]}, "HSE06": {"crystal's_gap": 2.23, "in_the_perfect_crystal": {"+2/+1": 1.88, "+1/0": 2.18}, "window": [0.77, 2.23], "at_the_core": {"+2/0": 1.61}, "binding_eV_with_the_Fermi_level_at_the_window's_ends": [0.42, 1.27]}}, "by_place": {"about": "r²SCAN's binding at each unlike place that it relaxed, with the charge 0 there and in the perfect crystal.", "columns": ["x from the core's middle (Å)", "y", "the clean site's volume (% over the crystal's)", "nearest atoms", "binding (eV)"], "rows": [[2.2, -0.8, -0.2, "2 Si at 1.65–1.67 Å", 1.11], [1.6, -0.6, 6.8, "2 Si at 1.67–1.69 Å", 1.07], [-1.3, 0.2, -1.8, "2 Si at 1.63–1.64 Å", 0.93], [-1.4, -0.6, 5.5, "2 Si at 1.66–1.67 Å", 0.88], [0.0, -3.0, 6.6, "3 Si at 1.80–1.84 Å", 0.53], [1.8, 0.1, -0.2, "3 Si at 1.78–1.90 Å", 0.15], [0.2, 2.3, -3.0, "3 Si at 1.79–1.83 Å", 0.11], [7.0, -7.9, 0.2, "3 Si at 1.88–1.90 Å", -0.06, "between the dislocations"]]}, "structures_in_r²SCAN": {"about": "Of the main states. Atoms are given in Å from the guest, with z along the line, and at the core y normal to {111}. The crystal's nearest neighbours are 1.89 Å apart. A Löwdin charge depends on its basis, and suits only a comparison of the two places.", "clean_core": {"period_ang": 6.16, "in_6.16_ang_of_line": {"rings_of_3_4_5_or_7_atoms": {"5": 3}, "atoms_without_their_four_usual_neighbours": {"Si bonded to 3 C and 1 Si": 2}}, "shortest_and_longest_bonds_ang": {"Si–C": [1.84, 2.0], "Si–Si": [2.37, 2.37]}, "least_and_greatest_bond_angle_deg": [91, 124]}, "at_the_core": {"ang_from_the_core's_middle": 2.8, "side": "away from the extra half-plane (stretched)", "clean_site's_Voronoi_volume_percent_over_the_crystal's": 6.6, "clean_site's_neighbours": {"Si": 4}, "electron's_potential_energy_at_the_clean_site_over_the_far_atoms'_eV": -0.35, "nearest_atoms": "3 Si at 1.81–1.94 Å", "ang_off_its_site": 0.38, "host_atoms_that_moved_over_0.3_bonds": 0, "Lowdin_charge_e": -0.72, "moment_added_to_the_cell_muB": 0.0, "charge_correction_eV": 0.38, "atoms": ["O 0.00 0.00 0.00", "Si -1.11 0.73 1.22", "Si -0.15 -1.89 -0.18", "Si 1.81 0.70 0.10", "C -0.17 0.12 2.79", "Si -1.42 0.86 -2.32", "C 0.73 -2.46 1.37", "C 2.52 0.06 -1.49", "C -1.27 2.56 0.83", "C 0.71 -2.41 -1.72", "C 2.59 0.04 1.62", "C -2.88 0.07 1.10", "C -1.96 -2.40 -0.31", "C 1.90 2.55 0.33", "C -0.17 0.13 -3.36", "Si -0.18 -1.81 2.86"]}, "in_the_perfect_crystal": {"nearest_atoms": "4 Si at 2.00–2.01 Å", "ang_off_its_site": 0.0, "host_atoms_that_moved_over_0.3_bonds": 0, "Lowdin_charge_e": -0.68, "moment_added_to_the_cell_muB": 0.0, "charge_correction_eV": 0.39, "atoms": ["O 0.00 0.00 0.00", "Si -0.94 0.67 -1.63", "Si -0.94 0.67 1.64", "Si 0.00 -2.01 0.00", "Si 1.90 0.67 0.00", "C -2.65 -0.01 -1.52", "C -0.88 2.50 -1.52", "C -2.65 -0.01 1.53", "C -0.88 2.50 1.53", "C -1.77 -2.50 0.00", "C 0.01 -0.01 -3.06", "C 0.89 -2.50 -1.53", "C 1.76 2.50 0.00", "C 2.65 -0.01 -1.53", "C 0.89 -2.50 1.54", "C 2.65 -0.01 1.54", "C 0.01 -0.01 3.06"]}}, "run_times": ["r²SCAN relaxation of the host alone in the dipole's cell, with a search for lower electronic states, in our DFT code (576 atoms): 290 s on 16 vCPUs (AMD EPYC).", "a search of a defect's sites and shapes, with the learned potential PET-MAD, 2 runs (576 atoms): 220 to 960 s each on 16 vCPUs (AMD EPYC, Intel Xeon).", "r²SCAN relaxation of the defect in the dipole's cell, with a search for lower electronic states, in our DFT code, 22 runs (576 atoms): 284 to 1,183 s each on 16 vCPUs (AMD EPYC).", "relaxations with a learned potential, and not DFT, 8 runs (576 atoms): 6 to 18 s each on one shared H100.", "HSE06 single point of the defect in the dipole's cell, with a search for lower electronic states, in our DFT code, 4 runs (576 atoms): 27 to 35 s each on one H200.", "HSE06 single point of the host alone in the dipole's cell, with a search for lower electronic states, in our DFT code (576 atoms): 27 s on one H200.", "r²SCAN relaxation of carriers that the clean core traps, in the dipole's cell, with a search for lower electronic states, in our DFT code, 2 runs (576 atoms): 298 to 303 s each on 16 vCPUs (AMD EPYC).", "HSE06 single point of carriers that the clean core traps, in the dipole's cell, with a search for lower electronic states, in our DFT code (576 atoms): 28 s on one H200.", "dielectric-dependent r²SCAN hybrid single point of the defect in the dipole's cell, with a search for lower electronic states, in our DFT code (576 atoms): 42 s on one H100.", "dielectric-dependent r²SCAN hybrid single point of the host alone in the dipole's cell, with a search for lower electronic states, in our DFT code (576 atoms): 38 s on one H200.", "r²SCAN relaxation of the host alone in the perfect supercell, with a search for lower electronic states, in our DFT code (576 atoms): 245 s on 16 vCPUs (AMD EPYC).", "r²SCAN relaxation of the defect in the perfect supercell, with a search for lower electronic states, in our DFT code, 9 runs (576 atoms): 289 to 572 s each on 16 vCPUs (AMD EPYC).", "HSE06 single point of the defect in the perfect supercell, with a search for lower electronic states, in our DFT code, 3 runs (576 atoms): 27 to 32 s each on one H200.", "HSE06 single point of the host alone in the perfect supercell, with a search for lower electronic states, in our DFT code (576 atoms): 29 s on one H200.", "dielectric-dependent r²SCAN hybrid single point of the defect in the perfect supercell, with a search for lower electronic states, in our DFT code (576 atoms): 43 s on one H200.", "dielectric-dependent r²SCAN hybrid single point of the host alone in the perfect supercell, with a search for lower electronic states, in our DFT code (576 atoms): 36 s on one H200."]}